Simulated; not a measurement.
{"formula": "YMn4Am3O12", "space_group": "Pm", "property": "plasma frequency and Fermi velocity", "method": {"name": "r²SCAN+U (U = 1.7 eV on Mn)", "program": "The DFT code and BoltzTraP2 26.3.1", "known_error": "In our tests on 28 metals, its plasma frequencies missed the measured ones by 13% in the median and were mostly too high, most of all in the magnets Fe and FeSn, at 1.7 and 2.6 times the measured."}, "notes": ["BoltzTraP2 interpolated the bands from 657 irreducible k-points. The sums over the Fermi surface are at 300 K, without spin–orbit coupling. The plasma frequency is Drude's, unscreened. All electrons are taken to have one mean free path λ, which isn't calculated. Correlations that make electrons heavier are left out.", "In reality an actinide's 5f bands are much changed by spin–orbit coupling and by correlation, which are left out, so these figures are only a rough guide wherever those bands reach the Fermi level.", "These figures depend on the U, and this method can leave a real Mott insulator metallic.", "These are the figures of the magnetic order that is given, and can change much with that order.", "The remaining notes are on the crystal's structure and ground state.", "Nearly all the compounds of Am from which the hull is built are copies of like elements' compounds, so a missing competing phase is likelier than usual.", "A partly filled 5f shell has several states in r²SCAN, and a calculation can end in one that is up to 0.1 eV per atom above the lowest, with another gap and another ranking of the magnetic orders. In our tests against measurement, r²SCAN bound trivalent americium too weakly, by about 0.8 eV for each Am atom, and tetravalent by 0.4. So it can make americium divalent where it really isn't.", "The ground state's moments on americium are the spins alone, without the orbital moments that spin–orbit coupling brings. In trivalent americium, the usual kind, the orbital moment cancels the spin, so americium may really have no moment.", "r²SCAN puts the filled 5f levels of americium too high and the empty ones too low, which can close a gap, and then makes its magnetic order unreliable.", "r²SCAN+U can choose the wrong magnetic order, or give one to a crystal that really has none."], "caution": "Some of these results are doubtful; see the notes after them.", "values": {"plasma_frequency_eV": 0.19, "rms_fermi_velocity_1e5_m_per_s": 0.88, "resistivity_times_mean_free_path_1e-16_ohm_m2": null, "lowest_plasma_frequency_eV": 0.11, "highest_plasma_frequency_eV": 0.27, "resistivity_times_mean_free_path_along_best_axis_1e-16_ohm_m2": 765, "resistivity_times_mean_free_path_along_worst_axis_1e-16_ohm_m2": null, "spin_polarisation_of_current_percent": -53}, "structure": {"cell": {"a": 5.382, "b": 7.493, "c": 5.865, "beta": 89.88}, "sites": [["Y", "1a", -0.0008, 0, 0.0197], ["Mn", "2c", 0.0124, 0.2492, 0.4418], ["Mn", "2c", 0.5102, 0.2475, 0.9401], ["Am", "1a", 0.5222, 0, 0.5107], ["Am", "1b", 0.021, 0.5, 0.8754], ["Am", "1b", 0.5017, 0.5, 0.3693], ["O", "1a", 0.105, 0, 0.4018], ["O", "1a", 0.404, 0, 0.9129], ["O", "1b", 0.5995, 0.5, 0.9628], ["O", "1b", 0.92, 0.5, 0.4695], ["O", "2c", 0.215, 0.2912, 0.114], ["O", "2c", 0.3095, 0.2913, 0.6118], ["O", "2c", 0.7209, 0.205, 0.2621], ["O", "2c", 0.8104, 0.1989, 0.7725]], "relaxed_in": "r²SCAN+U (U = 1.7 eV on Mn)", "starting_structure": "a guess, made by putting other elements into another crystal's structure, with its cell estimated from like compounds, by learned potentials and a fit to DFT's volumes"}, "ground_state": {"method": "r²SCAN+U", "program": "dft", "energy_above_hull_meV_per_atom": 17, "magnetic_order": "ferrimagnetic", "kind_of_order_is_decided_in_this_method": false}, "notes_on_the_results": {"notes": ["The plasma frequency is 0.27 eV along b, 0.13 at 8° from c and 0.11 at 8° from the normal to the bc plane, with a root mean square of 0.19.", "The resistivity times λ is 765 × 10⁻¹⁶ Ω m² along b, 2300 at 8° from c and 2900 at 8° from the normal to the bc plane, with a harmonic mean of 1400. A product of over 999 isn't given as a value, since it is only rough, and the k-mesh's noise can make it far too low.", "The mean plasma frequency is 0.09 eV for the majority spin and 0.16 eV for the minority spin, which add in squares. In these sums the two spins have 0.01 and 0.01 states per eV and atom, with root-mean-square velocities of 0.60 and 1.11 × 10⁵ m/s. With one relaxation time, the current's spin polarisation is 53%, in favour of the minority spin.", "A plasma frequency under 0.2 eV may be mostly the k-mesh's noise.", "In this method it has few carriers, whose number rests on a slight overlap of the bands, so these figures are only rough.", "The remaining notes are on the crystal's structure and ground state.", "The crystal comes out as a metal with its U, which suits insulators: a U favours moments, and an order of charges or orbitals that would open a gap can be missed.", "Spin–orbit coupling takes the ground state's density of states at the Fermi level from 0.03 to 0.23 per eV per atom."]}, "run_times": {"this_property": ["r²SCAN+U single point with band energies, 6 runs (20 atoms, 392 k-points, spin-polarised): from 5.9 min (bands at 105 k-points) to 11 min (bands at 329 k-points) on 16 vCPUs (Intel Xeon), summing to 50 min.", "BoltzTraP2, band interpolation and Boltzmann transport, 3 runs (20 atoms, 13 bands): from 3 s (105 irreducible k-points) to 4 s (657 irreducible k-points) on 4 vCPUs (AMD EPYC), summing to 10 s.", "Together these used 13 vCPU-hours."]}}